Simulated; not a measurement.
{"material": "amorphous Al₀.₇Nb₀.₃O₁.₈ on 4H-SiC", "family": "amorphous insulators on GaN and silicon carbide", "design": {"channel": "4H-SiC", "host": "Al", "guest": "Nb", "share": 0.3, "nitrogen": 0}, "what": "one cell of amorphous Al₀.₇Nb₀.₃O₁.₈", "formula": "Al28Nb12O72", "method": "Quenched from the melt with the learned potential PET-MAD, which also gave the vibrations, and relaxed with its cell in r²SCAN (our DFT code). The gap with vibrations is from one snapshot, so its difference from the gap at rest is noisy. A gap is at Γ. It passes over one filled level for every 20 anions, and up to as many empty ones that are spread over fewer than ten atoms. Our DFT code is version 0.2.0, and VASP is version 6.6.1, in our patched build r10. PET-MAD gives forces in two ways, as the gradient of its energy and by a quicker direct prediction, which needn't agree with it. This cell was quenched with the gradient, and the glasses in the method's own check against measurements with the direct forces. The optical permittivity is from r²SCAN in VASP.", "check_against_measurements": {"summary": "Barriers for holes were compared with 18 photoemission values from three groups, mostly of simple oxides on GaN. A change of insulator within one group's values was 0.63 eV off, against 1.03 eV for predicting no change, but among the metal oxides alone it was hardly better than predicting no change. Barriers for electrons failed the same check (1.6 eV off, no better than no change), and oxynitrides, the interface's own dipole and the other properties are unchecked.", "properties": {"barrier for holes": {"bar": "missed, with an error in a change of 0.63 eV, where 0.5 was allowed and predicting no change gives 1.03", "least_change_taken_as_resolved": "0.65 eV"}}, "failed": {"barrier for electrons": "an error in a change of 1.63 eV, against a bar of 0.50 and 1.60 for predicting no change"}}, "known_limit": "Against 12 measured cases on GaN and SiC, ten of this method's conduction edges were within about 0.8 eV, as often high as low. MgO's was about 3 eV too low, and that of an oxide of Al and Ti 1.5 eV too high. So a change in the barrier for electrons between insulators was no better than predicting none.", "caveats": ["By our own rule, a cell is partly crystallised if its cations' strongest Bragg peak is over half a perfect crystal's. Glassy ones have 0.15 to 0.4 of it, and some lie between.", "The hybrid's gaps of these glasses can miss those of real films by about 2 eV either way. Silica's is 9.9 eV against a measured 8.9 (Afanas'ev and Stesmans, 2000), and MgO's barriers on GaN are 2.3 eV for holes and 0.1 for electrons, against a measured 1.2 and 2.8 (Supardan and colleagues, 2019)."], "quench_ps": 13.8, "partly_crystallised": false, "density_g_cm3": 3.219, "optical_permittivity_zz": 2.971, "gap_ev": {"r2scan": 4.157, "hse06": 5.298, "dielectric_dependent_pbe0": 6.927, "dielectric_dependent_pbe0_with_vibrations": 6.601}, "cations": {"Al": {"anions_around": 4.357, "median_bond_angstrom": 1.799}, "Nb": {"anions_around": 5.167, "median_bond_angstrom": 1.918}}, "largest_force_left_ev_angstrom": 0.042, "structure_from_learned_potential": {"lattice_angstrom": [[11.597, 0.0, 0.0], [0.0, 11.597, 0.0], [0.0, 0.0, 11.597]], "sites_fractional": [["O", 0.1792, 0.3925, 0.1384], ["O", 0.7991, 0.9418, 0.7295], ["O", 0.5291, 0.3615, 0.6403], ["O", 0.2239, 0.983, 0.3102], ["Al", 0.0865, 0.9763, 0.3965], ["Al", 0.5641, 0.7404, 0.1861], ["Al", 0.9901, 0.0259, 0.1349], ["Al", 0.1621, 0.4574, 0.9879], ["O", 0.5355, 0.4897, 0.9544], ["O", 0.9345, 0.1582, 0.6605], ["O", 0.7003, 0.6937, 0.1158], ["Al", 0.5018, 0.9926, 0.0988], ["O", 0.8597, 0.771, 0.9207], ["O", 0.9217, 0.7533, 0.655], ["O", 0.7527, 0.0719, 0.2826], ["Nb", 0.8987, 0.4606, 0.8422], ["Al", 0.7873, 0.4955, 0.4248], ["O", 0.3951, 0.3502, 0.1181], ["O", 0.4447, 0.9572, 0.964], ["Al", 0.8914, 0.8336, 0.7834], ["O", 0.0401, 0.6298, 0.5287], ["Al", 0.022, 0.2449, 0.4198], ["O", 0.8792, 0.2405, 0.4611], ["Al", 0.8033, 0.4028, 0.1809], ["O", 0.294, 0.4336, 0.9097], ["O", 0.1975, 0.4873, 0.6358], ["Al", 0.8144, 0.6754, 0.2178], ["O", 0.9269, 0.3866, 0.0943], ["O", 0.2704, 0.2288, 0.3086], ["O", 0.7635, 0.2818, 0.2722], ["O", 0.2375, 0.4725, 0.3495], ["O", 0.8774, 0.4479, 0.5375], ["O", 0.7955, 0.7989, 0.3202], ["Al", 0.6991, 0.7337, 0.4213], ["O", 0.2064, 0.5993, 0.0392], ["O", 0.1142, 0.1241, 0.1469], ["O", 0.0001, 0.9381, 0.5304], ["O", 0.3172, 0.105, 0.5433], ["O", 0.7059, 0.3346, 0.0794], ["Al", 0.1215, 0.3575, 0.663], ["Nb", 0.613, 0.2649, 0.7289], ["Nb", 0.5264, 0.3497, 0.4553], ["O", 0.2216, 0.8234, 0.9102], ["Nb", 0.0732, 0.7774, 0.5736], ["O", 0.3473, 0.3251, 0.512], ["O", 0.5383, 0.1232, 0.7049], ["O", 0.3758, 0.6888, 0.8776], ["O", 0.472, 0.9199, 0.5372], ["Nb", 0.4647, 0.7356, 0.5176], ["O", 0.3702, 0.7732, 0.3918], ["Nb", 0.2924, 0.7269, 0.0327], ["Al", 0.1966, 0.2111, 0.8702], ["Nb", 0.0499, 0.2886, 0.1278], ["O", 0.9349, 0.7032, 0.1389], ["O", 0.0185, 0.9133, 0.7916], ["O", 0.4483, 0.383, 0.3236], ["O", 0.5465, 0.8872, 0.1891], ["Al", 0.3066, 0.3717, 0.2496], ["Al", 0.8287, 0.9377, 0.271], ["O", 0.9006, 0.1518, 0.0946], ["Nb", 0.2854, 0.4752, 0.5014], ["Al", 0.6713, 0.407, 0.9462], ["O", 0.7724, 0.0435, 0.5], ["Al", 0.3118, 0.7884, 0.7739], ["O", 0.1384, 0.8254, 0.4203], ["O", 0.8088, 0.5253, 0.2715], ["O", 0.1213, 0.316, 0.5124], ["Nb", 0.7435, 0.1722, 0.1423], ["O", 0.418, 0.5639, 0.5066], ["O", 0.6485, 0.4473, 0.4414], ["O", 0.1948, 0.0615, 0.9127], ["Al", 0.9251, 0.8213, 0.0517], ["Al", 0.3396, 0.0606, 0.9685], ["O", 0.7801, 0.5249, 0.9609], ["O", 0.8478, 0.9343, 0.1209], ["Al", 0.506, 0.6411, 0.9355], ["O", 0.1102, 0.2961, 0.9614], ["O", 0.457, 0.6851, 0.0808], ["O", 0.6275, 0.7019, 0.8845], ["Al", 0.258, 0.8352, 0.3191], ["Al", 0.75, 0.1698, 0.4075], ["Nb", 0.8786, 0.0198, 0.6149], ["Al", 0.2396, 0.2095, 0.4666], ["Al", 0.1157, 0.9327, 0.9004], ["Al", 0.2499, 0.1023, 0.2231], ["O", 0.6208, 0.7595, 0.5436], ["O", 0.6024, 0.2122, 0.4325], ["O", 0.2594, 0.7953, 0.1728], ["O", 0.8009, 0.6367, 0.477], ["Al", 0.899, 0.6028, 0.5916], ["O", 0.3396, 0.9407, 0.7437], ["O", 0.9759, 0.3676, 0.7173], ["Al", 0.7444, 0.6753, 0.967], ["O", 0.0423, 0.9194, 0.034], ["O", 0.5647, 0.2931, 0.8917], ["O", 0.037, 0.5032, 0.9082], ["O", 0.6157, 0.0998, 0.0872], ["Al", 0.879, 0.3029, 0.6076], ["O", 0.3483, 0.2075, 0.919], ["O", 0.1075, 0.1223, 0.4336], ["O", 0.1928, 0.2499, 0.7311], ["O", 0.4035, 0.7371, 0.6595], ["Nb", 0.4187, 0.025, 0.6348], ["O", 0.1862, 0.7675, 0.6791], ["O", 0.9768, 0.9818, 0.2874], ["Nb", 0.4184, 0.3565, 0.9659], ["O", 0.8604, 0.5679, 0.7379], ["O", 0.361, 0.0741, 0.1244], ["O", 0.5941, 0.6864, 0.3251], ["O", 0.7607, 0.3513, 0.8323], ["O", 0.0199, 0.2995, 0.283], ["O", 0.7368, 0.2572, 0.6321]]}, "structure_after_r2scan": {"lattice_angstrom": [[11.522, -0.125, -0.207], [-0.125, 11.752, 0.146], [-0.207, 0.146, 11.522]], "sites_fractional": [["O", 0.177, 0.3943, 0.1283], ["O", 0.7937, 0.9363, 0.7216], ["O", 0.5352, 0.3596, 0.6363], ["O", 0.2241, 0.9895, 0.3196], ["Al", 0.0844, 0.9818, 0.3982], ["Al", 0.5804, 0.7409, 0.1722], ["Al", 0.9867, 0.0269, 0.1292], ["Al", 0.1759, 0.4904, 0.0021], ["O", 0.5304, 0.4901, 0.96], ["O", 0.9387, 0.1578, 0.6634], ["O", 0.7065, 0.7043, 0.0935], ["Al", 0.4943, 0.9861, 0.1199], ["O", 0.8604, 0.7686, 0.9163], ["O", 0.9178, 0.7483, 0.6537], ["O", 0.7498, 0.0704, 0.279], ["Nb", 0.9055, 0.4507, 0.8514], ["Al", 0.794, 0.4914, 0.4213], ["O", 0.3932, 0.3478, 0.12], ["O", 0.4124, 0.9331, 0.9969], ["Al", 0.887, 0.8302, 0.7772], ["O", 0.0393, 0.6314, 0.531], ["Al", 0.0215, 0.2479, 0.4134], ["O", 0.8804, 0.2466, 0.4598], ["Al", 0.8087, 0.3954, 0.1782], ["O", 0.2869, 0.438, 0.9146], ["O", 0.2017, 0.4869, 0.6326], ["Al", 0.8005, 0.6711, 0.2204], ["O", 0.9205, 0.3822, 0.0776], ["O", 0.2695, 0.232, 0.3115], ["O", 0.766, 0.2738, 0.2676], ["O", 0.2372, 0.4714, 0.3447], ["O", 0.8842, 0.4465, 0.5404], ["O", 0.8034, 0.8076, 0.3298], ["Al", 0.7076, 0.7292, 0.4172], ["O", 0.2224, 0.6218, 0.0534], ["O", 0.1143, 0.1231, 0.1444], ["O", 0.9999, 0.9394, 0.5296], ["O", 0.3206, 0.1075, 0.5474], ["O", 0.701, 0.3301, 0.0783], ["Al", 0.1251, 0.3588, 0.6633], ["Nb", 0.6192, 0.2663, 0.732], ["Nb", 0.5317, 0.3433, 0.4543], ["O", 0.2133, 0.8244, 0.9059], ["Nb", 0.0674, 0.7789, 0.5699], ["O", 0.3507, 0.3271, 0.5126], ["O", 0.5449, 0.1223, 0.712], ["O", 0.371, 0.6957, 0.8804], ["O", 0.4737, 0.9215, 0.5449], ["Nb", 0.457, 0.7423, 0.5274], ["O", 0.3668, 0.7778, 0.3945], ["Nb", 0.3061, 0.7543, 0.0353], ["Al", 0.1903, 0.2023, 0.8689], ["Nb", 0.0459, 0.2861, 0.1114], ["O", 0.9278, 0.7082, 0.1521], ["O", 0.0115, 0.9183, 0.7817], ["O", 0.4491, 0.3894, 0.3246], ["O", 0.5556, 0.8805, 0.2026], ["Al", 0.3058, 0.373, 0.2498], ["Al", 0.8276, 0.9402, 0.2689], ["O", 0.8939, 0.1507, 0.0899], ["Nb", 0.2875, 0.4743, 0.4991], ["Al", 0.6663, 0.4084, 0.9452], ["O", 0.779, 0.0506, 0.5], ["Al", 0.3078, 0.7941, 0.7756], ["O", 0.1324, 0.8287, 0.4182], ["O", 0.8164, 0.5149, 0.2673], ["O", 0.123, 0.3177, 0.511], ["Nb", 0.7373, 0.1682, 0.1367], ["O", 0.4141, 0.5739, 0.5093], ["O", 0.6556, 0.4395, 0.4409], ["O", 0.1914, 0.0547, 0.9113], ["Al", 0.9146, 0.8202, 0.0559], ["Al", 0.33, 0.057, 0.9836], ["O", 0.7787, 0.5229, 0.9561], ["O", 0.8417, 0.9354, 0.1175], ["Al", 0.5021, 0.6395, 0.9315], ["O", 0.0885, 0.2646, 0.9543], ["O", 0.4662, 0.692, 0.0762], ["O", 0.6225, 0.6903, 0.866], ["Al", 0.253, 0.8432, 0.3225], ["Al", 0.752, 0.1713, 0.4009], ["Nb", 0.8844, 0.0196, 0.6179], ["Al", 0.2398, 0.212, 0.4712], ["Al", 0.1069, 0.93, 0.8984], ["Al", 0.2476, 0.1074, 0.2288], ["O", 0.6164, 0.7524, 0.5264], ["O", 0.603, 0.2083, 0.4261], ["O", 0.2665, 0.8153, 0.1747], ["O", 0.8024, 0.6292, 0.4774], ["Al", 0.9017, 0.5965, 0.5956], ["O", 0.3476, 0.9438, 0.7511], ["O", 0.9813, 0.3649, 0.7245], ["Al", 0.7439, 0.6702, 0.9503], ["O", 0.0335, 0.9194, 0.0309], ["O", 0.5555, 0.301, 0.8877], ["O", 0.045, 0.502, 0.9191], ["O", 0.6052, 0.0922, 0.0847], ["Al", 0.8844, 0.3011, 0.6084], ["O", 0.3422, 0.203, 0.9304], ["O", 0.1054, 0.1259, 0.4368], ["O", 0.1996, 0.2527, 0.7321], ["O", 0.404, 0.7425, 0.6708], ["Nb", 0.4241, 0.0265, 0.6396], ["O", 0.1838, 0.7746, 0.6771], ["O", 0.9762, 0.988, 0.2836], ["Nb", 0.4119, 0.3558, 0.967], ["O", 0.8694, 0.5581, 0.7436], ["O", 0.3632, 0.0766, 0.1384], ["O", 0.6444, 0.666, 0.293], ["O", 0.7587, 0.3477, 0.8383], ["O", 0.0173, 0.2922, 0.2708], ["O", 0.7414, 0.2598, 0.6373]]}, "run_times": ["r²SCAN and HSE06 on the channel's crystal in our DFT code (8 atoms): 8 s on 16 vCPUs (Intel Xeon).", "melt and quench of the insulator on the channel with PET-MAD, 10 runs (292 atoms): 1,236 to 1,705 s each on 16 vCPUs (AMD EPYC, Intel Xeon).", "r²SCAN relaxation of the stack in our DFT code, 10 runs (388 atoms): 157 to 416 s each on 16 vCPUs (AMD EPYC, Intel Xeon).", "melt, quench and vibrations of the glass with PET-MAD, on its energy's gradient, 6 runs (112 atoms): 5,863 to 6,122 s each on 4 vCPUs (AMD EPYC).", "r²SCAN relaxation of the glass in our DFT code, 6 runs (112 atoms): 132 to 457 s each on 16 vCPUs (AMD EPYC).", "levels of the glass in our DFT code, once with HSE06 and twice with dielectric-dependent PBE0, 6 runs (112 atoms): 163 to 801 s each on 16 vCPUs (AMD EPYC, Intel Xeon)."]}